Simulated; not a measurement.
{"material": "amorphous GeTe", "nominal_atomic_percent": {"Ge": 50.0, "Te": 50.0}, "how_its_cells_were_made": "A learned potential (a NEP) cooled 6 melts of about 100 atoms (starting temperature 1200 K) at 0.7 to 2.1 K/ps, under 0.3 GPa, and another, PET-MAD, annealed them. VASP, in r²SCAN+rVV10 without spin, then relaxed each glass's atoms and volume at 0 K. The melts were cooled under a load, which was chosen to bring six trial glasses near their measured densities. So fast a quench leaves more disorder than a real glass has, and the composition may really crystallise or unmix.", "cell": "Number 1 of 6. One cell's values scatter about the glass's.", "atoms_in_the_cell": {"Ge": 50, "Te": 50}, "structure": {"method": "A learned potential's quench, last relaxed in r²SCAN+rVV10 by our DFT code.", "cubic_cell_side_angstrom": 14.599, "positions_angstrom": {"Ge": [[2.81, 6.13, 9.5], [11.71, 1.38, 1.24], [10.86, 1.07, 11.84], [11.44, 1.36, 5.5], [0.65, 0.11, 0.94], [9.32, 8.94, 9.87], [13.07, 2.49, 8.79], [4.69, 12.7, 10.55], [5.57, 5.54, 6.7], [9.03, 11.66, 12.17], [3.14, 3.3, 12.61], [9.99, 3.04, 1.99], [4.07, 7.18, 2.36], [8.36, 0.1, 14.55], [7.9, 7.62, 2.78], [6.41, 7.81, 7.67], [10.69, 10.31, 4.26], [5.55, 13.02, 5.42], [10.39, 3.5, 11.24], [1.64, 6.71, 4.75], [0.38, 6.24, 10.08], [2.95, 10.36, 4.04], [2.73, 7.58, 13.11], [13.83, 1.86, 6.4], [3.23, 5.04, 1.19], [8.26, 13.33, 4.55], [13.94, 7.69, 8.31], [7.11, 5.42, 14.07], [13.86, 3.9, 3.06], [4.96, 1.49, 7.21], [0.46, 7.96, 2.75], [13.35, 9.38, 5.34], [5.64, 9.07, 11.2], [0.52, 7.99, 11.87], [4.68, 12.79, 14.24], [7.59, 2.83, 5.11], [11.35, 6.83, 11.9], [1.87, 13.98, 7.76], [13.01, 11.09, 11.97], [11.44, 8.28, 8.39], [12.11, 7.25, 4.88], [6.84, 6.91, 11.9], [6.74, 9.67, 3.84], [0.86, 0.36, 11.8], [11.99, 0.16, 3.37], [7.35, 0.9, 12.45], [10.8, 14.57, 14.05], [11.13, 6.67, 2.63], [9.4, 5.31, 1.09], [2.33, 1.03, 4.17]], "Te": [[10.97, 11.33, 10.2], [0.2, 9.7, 9.89], [5.12, 3.53, 0.05], [1.95, 12.89, 10.17], [7.74, 3.34, 11.71], [4.11, 8.45, 9.05], [10.72, 3.51, 8.51], [6.12, 5.0, 4.2], [13.53, 6.2, 1.45], [7.13, 10.65, 9.72], [6.14, 7.79, 0.68], [4.06, 10.57, 12.68], [6.74, 3.36, 7.79], [5.13, 11.59, 2.85], [5.15, 1.08, 4.61], [14.4, 3.78, 10.74], [1.12, 8.77, 6.45], [5.88, 13.95, 8.27], [12.93, 0.23, 10.4], [10.36, 12.71, 2.94], [7.92, 6.35, 9.54], [2.95, 5.09, 7.09], [13.92, 5.41, 5.5], [1.48, 5.21, 13.76], [2.29, 8.79, 0.96], [0.55, 12.97, 13.6], [7.96, 1.33, 2.23], [8.33, 10.75, 5.68], [10.1, 7.03, 6.47], [10.09, 9.01, 1.81], [4.72, 8.7, 5.28], [12.06, 10.66, 7.25], [13.94, 2.3, 0.2], [14.43, 13.93, 3.29], [13.97, 13.86, 6.98], [11.2, 12.0, 14.04], [4.81, 0.24, 12.29], [8.87, 14.13, 10.79], [2.48, 1.97, 7.87], [3.13, 0.26, 1.7], [2.02, 3.76, 3.22], [4.55, 4.82, 10.89], [2.81, 12.7, 5.62], [13.85, 10.3, 2.95], [7.35, 12.33, 0.04], [9.16, 8.41, 12.57], [12.92, 8.6, 13.31], [10.42, 3.66, 4.56], [11.21, 4.83, 13.81], [9.45, 0.08, 6.58]]}}, "density": {"method": "The volume that VASP's r²SCAN+rVV10 gave after the learned potential's quench.", "known_error": "It was about 4% under the measured density in 32 chalcogenide glasses and films.", "g_per_cm3": 5.34}, "thermal_conductivity": {"method": "Calculated by the harmonic theory of Allen and Feldman, in r²SCAN+rVV10 without spin, by our plane-wave PAW DFT code. That relaxed the cell's atoms again at its volume, to 0.003 eV/Å, and found its force constants by perturbation theory, at 300 eV and Γ. They were interpolated to 4×4×4 wavevectors. The long-ranged forces of the Born charges are left out in this cell, where the filled and empty levels at that k-point, which may be a defect's, lie within 0.5 eV, and the levels there are smeared by 0.05 eV. A mode's diffusivity sums its couplings to the others by the heat flux, and we gave that sum's delta function a Gaussian's standard deviation of 0.33 meV, which is four spacings of the lower half of the modes. The modes have Bose–Einstein statistics, and the structure is frozen at every temperature. Anharmonicity, the long free paths of sound waves, any electrons' heat and a film's interfaces are left out.", "known_error": "It usually reads low, and it failed its check on changes. For about 35 chalcogenide glasses and films at room temperature, it gave a median of about 0.75 of the measured value, and 0.6 to 1.15 for eight in ten. Most bulk selenides read about 0.7, as did Ge₂Sb₂Te₅, the best-measured film, while one laboratory's films and two Te-rich glasses mostly read high. It followed the changes among bulk Ge–Ga–Se glasses, but among like tellurides it did worse than assuming none. Other temperatures are unchecked, and many such glasses soften or crystallise below 600 K.", "at_300_k_w_per_m_k": 0.162, "along_x_y_and_z_at_300_k_w_per_m_k": [0.168, 0.156, 0.162], "by_temperature_w_per_m_k": {"100 K": 0.15, "150 K": 0.157, "200 K": 0.16, "250 K": 0.161, "300 K": 0.162, "400 K": 0.162, "500 K": 0.163, "600 K": 0.163}}, "notes_on_the_results": {"remarks": ["1 of the 6 melts showed Bragg peaks at first, and ended amorphous only when cooled again, faster."]}, "run_times": ["r²SCAN+rVV10 relaxation, perturbation theory and Allen–Feldman sums in our DFT code (100 atoms): 1,101 s on 16 vCPUs (AMD EPYC)."]}